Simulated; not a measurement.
{"formula": "Ba(SCN)2", "space_group": "C2/c", "property": "dielectric response", "method": {"name": "r²SCAN perturbation theory, at 0 K", "program": "dft", "known_error": "In our tests against measurements, in r²SCAN, electronic permittivities of main-group and closed-shell compounds were typically 4% too high (65 crystals), and static ones under 20 were 4% off (85, mostly measured at room temperature)."}, "notes": ["The indices and the reflectance, at normal incidence, hold well below the gap and above the vibrations, and the polarisability is by Clausius and Mossotti's relation. A single permittivity is a mean over directions, and the single index and the reflectance follow from the mean electronic permittivity. The principal indices are listed lowest first, and the birefringence is their spread.", "Tensors have x along a and y in the plane of a and b, and a Born tensor is that of the atom at its site's listed position, with a row for each direction of the field.", "The listed frequencies are harmonic, at Γ and transverse, with each degenerate set given once. Stability away from Γ wasn't calculated.", "The remaining notes are on the crystal's structure and ground state.", "The gap in r²SCAN is typically 20 to 30% too narrow, by our tests."], "values": {"static_permittivity": 6.98, "electronic_permittivity": 3.14, "ionic_permittivity": 3.85, "refractive_index": 1.77, "principal_refractive_indices": [1.598, 1.812, 1.89], "birefringence": 0.292, "reflectance_below_the_gap": 0.077, "electronic_polarisability_Å3_per_formula_unit": 15.2, "static_permittivity_tensor": [[7.1, 0, -0.77], [0, 6.66, 0], [-0.77, 0, 7.19]], "electronic_permittivity_tensor": [[3.1, 0, 0.32], [0, 3.57, 0], [0.32, 0, 2.74]], "born_charges_e": [{"site": "Ba", "mean": 2.84, "tensor": [[2.75, 0, 0.23], [0, 3.12, 0], [0.2, 0, 2.64]]}, {"site": "C", "mean": 0.91, "tensor": [[0.69, 1.15, 0.57], [1.2, 1.67, 0.86], [0.57, 0.86, 0.39]]}, {"site": "N", "mean": -1.45, "tensor": [[-1.08, -0.87, -0.39], [-0.85, -2.02, -0.32], [-0.4, -0.49, -1.26]]}, {"site": "S", "mean": -0.88, "tensor": [[-0.98, 0.23, -0.29], [0.25, -1.21, 0.4], [-0.27, 0.39, -0.45]]}], "infrared_active_frequencies_cm-1": [27, 59, 106, 108, 124, 135, 169, 176, 182, 225, 485, 491, 497, 501, 806, 806, 2094, 2098], "permittivity_that_each_adds": [1.17, 0.05, 0.97, 0.0, 0.14, 0.85, 0.08, 0.03, 0.41, 0.06, 0.01, 0.0, 0.01, 0.0, 0.0, 0.0, 0.02, 0.04], "other_optical_frequencies_cm-1": [33, 43, 53, 61, 86, 108, 114, 130, 142, 157, 159, 177, 194, 488, 499, 499, 501, 807, 807, 2085, 2088], "highest_polar_longitudinal_frequency_cm-1": 2130}, "structure": {"cell": {"a": 10.443, "b": 6.86, "c": 8.541, "beta": 89.56}, "sites": [["Ba", "4e", 0, 0.1036, 0.25], ["C", "8f", 0.1204, 0.356, 0.6073], ["N", "8f", 0.0626, 0.2223, 0.5578], ["S", "8f", 0.2011, 0.4617, 0.1777]], "relaxed_in": "r²SCAN", "starting_structure": "a calculated one from the Materials Project"}, "ground_state": {"method": "r²SCAN", "program": "dft", "energy_above_hull_meV_per_atom": 135, "magnetic_order": "none"}, "notes_on_the_results": {"notes": ["Of the 3.85 that the ions add to the mean permittivity, 1.17 comes from the vibration at 27 cm⁻¹ (kinetic energy 71% S and 24% Ba), 0.97 from that at 106 cm⁻¹ (38% N, 35% Ba, 15% C and 12% S) and 0.85 from that at 135 cm⁻¹ (39% Ba, 25% S, 23% N and 14% C). The polar vibrations' mean frequency, weighted by what each adds and taken over inverse squares, is 47 cm⁻¹.", "The lowest optical vibration's kinetic energy is 71% S and 24% Ba, and the highest one's 61% C and 38% N.", "The structure's symmetry forbids piezoelectricity."]}, "run_times": {"this_property": ["r²SCAN DFPT Γ-point phonons, permittivity and Born charges with their ground state (14 atoms, 36 k-points, further k-points of its own for the field's response): 29 s on 16 vCPUs (AMD EPYC)."]}}